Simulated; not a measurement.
{"formula": "CaMgSi", "space_group": "Pnma", "property": "electronic permittivity and Born charges", "method": {"name": "HSE06 perturbation theory, with the ions held, on the structure from r²SCAN", "program": "dft", "known_error": "In our tests of HSE06 on 19 crystals without moments, the electronic permittivity was typically 2% from the measured one, and at worst 35% too low."}, "notes": ["The indices and the reflectance, at normal incidence, hold well below the gap and above the vibrations, and the polarisability is by Clausius and Mossotti's relation. A single permittivity is a mean over directions, and the single index and the reflectance follow from the mean electronic permittivity. The principal indices are listed lowest first, and the birefringence is their spread.", "Tensors have x along a and y in the plane of a and b, and a Born tensor is that of the atom at its site's listed position, with a row for each direction of the field.", "The structure's stability wasn't tested in HSE06."], "caution": "Some of these results are doubtful; see the notes after them.", "structure": {"cell": {"a": 7.473, "b": 4.426, "c": 8.272}, "sites": [["Ca", "4c", 0.0189, 0.25, 0.1811], ["Mg", "4c", 0.1435, 0.25, 0.5639], ["Si", "4c", 0.271, 0.25, 0.8861]], "relaxed_in": "r²SCAN", "starting_structure": "a measured one from the Crystallography Open Database"}, "values": {"electronic_permittivity": 15.1, "refractive_index": 3.88, "principal_refractive_indices": [3.797, 3.843, 4.011], "birefringence": 0.214, "reflectance_below_the_gap": 0.349, "electronic_polarisability_Å3_per_formula_unit": 13.5, "electronic_permittivity_tensor": [[14.4, 0, 0], [0, 14.8, 0], [0, 0, 16.1]], "born_charges_e": [{"site": "Ca", "mean": 2.3, "tensor": [[2.25, 0, -0.02], [0, 2.37, 0], [0.22, 0, 2.28]]}, {"site": "Mg", "mean": 1.61, "tensor": [[1.58, 0, 0.32], [0, 1.53, 0], [0.01, 0, 1.74]]}, {"site": "Si", "mean": -3.91, "tensor": [[-3.83, 0, 0.01], [0, -3.89, 0], [-0.34, 0, -4.02]]}]}, "ground_state": {"method": "r²SCAN", "program": "dft", "energy_above_hull_meV_per_atom": 0, "magnetic_order": "none"}, "notes_on_the_results": {"notes": ["Where the gap without exact exchange is narrow or closed, as it is here, HSE06's electronic permittivity can be far off.", "The remaining notes are on the crystal's structure and ground state.", "Learned potentials relaxed some other structures of this formula and put them higher, and DFT didn't calculate them, so one may still be lower.", "In r²SCAN, a gap as narrow as this crystal's is often half the real one, or less."]}, "run_times": {"this_property": ["HSE06 single point (12 atoms, 45 k-points): 18 s on 16 vCPUs (AMD EPYC).", "HSE06 DFPT permittivity and Born charges with their ground state (12 atoms, 45 k-points, 896-point k-mesh for the field's response in a reduced basis, 12-point k-mesh for the exact exchange in that response): 19 min on 32 vCPUs (AMD EPYC).", "Together these used 10 vCPU-hours."]}}